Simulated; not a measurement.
{"formula": "NaBO2", "space_group": "R-3c", "property": "relaxed structure and ground state", "method": {"name": "r²SCAN+rVV10", "program": "dft", "in_general": "The crystal is relaxed with density functional theory in a plane-wave PAW code, using r²SCAN+rVV10, with spin. That is r²SCAN, a meta-GGA functional, with the nonlocal rVV10 term for dispersion forces. DFT starts from a learned potential's guess (PET-MAD or PET-OMat) where that lies near the starting structure, and from the starting structure too where the guess goes far. A few collinear magnetic orders are tried wherever a moment survives, and the relaxation keeps the starting symmetry unless such an order lowers it. All this is at 0 K, for perfectly ordered crystals, without zero-point energy, spin–orbit coupling or a Hubbard U."}, "structure": {"cell": {"a": 11.83, "c": 6.255}, "sites": [["Na", "18e", 0.438, 0, 0.25], ["B", "18e", 0.1216, 0, 0.25], ["O", "18e", 0.2321, 0, 0.25], ["O", "18e", 0.8831, 0, 0.25]], "relaxed_in": "r²SCAN+rVV10", "starting_structure": "a calculated one from the Materials Project", "before_relaxation": {"space_group": "R-3c", "cell": {"a": 11.839, "c": 6.311}, "sites": [["Na", "18e", 0.4368, 0, 0.25], ["B", "18e", 0.1218, 0, 0.25], ["O", "18e", 0.2323, 0, 0.25], ["O", "18e", 0.8832, 0, 0.25]]}}, "values": {"volume_Å3_per_atom": 10.53, "density_g_per_cm3": 2.59, "formation_energy_eV_per_atom": -2.464, "cohesive_energy_eV_per_atom": 5.75, "band_gap_eV": 4.92, "least_direct_gap_eV": 4.92, "magnetic_order": "none"}, "notes_on_the_results": {"notes": ["Relaxed NaBO₂: space group R-3c, 24 atoms in the primitive cell, 10.53 Å³ per atom, 2.59 g/cm³", "Neighbours: Na has 7 O at 2.41 to 2.57 Å. B has 3 O (1 at 1.31 and 2 at 1.41 Å). O1 has 1 B at 1.31 Å and 5 Na (2 at 2.41, 1 at 2.44 and 2 at 2.57 Å). O2 has 2 B at 1.41 Å (124° apart) and 2 Na at 2.45 Å. The shortest Na–B distance is 2.81 Å and Na–Na 2.99 Å.", "Formation energy: −2.464 eV per atom, from bcc Na (space group Im-3m), α-rhombohedral B (space group R-3m) and O₂ molecules.", "Cohesive energy: 5.75 eV per atom, from free atoms. The elements' own are Na 1.13, B 6.30, O 2.85.", "Magnetism: no moments survive from a start with parallel spins.", "Band gap (r²SCAN+rVV10): 4.92 eV, direct, at Γ."]}, "run_times": {"this_calculation": ["The learned potential PET-MAD, first guess at the structure, which DFT may not use (24 atoms): 12 s on 4 vCPUs (Intel Xeon).", "r²SCAN+rVV10 single point (24 atoms, 54 k-points, spin-polarised): 10 s on 4 vCPUs (AMD EPYC).", "r²SCAN+rVV10 single point (24 atoms, 175 k-points): 3 s on 16 vCPUs (AMD EPYC).", "r²SCAN+rVV10 relaxation (24 atoms, 54 k-points, 6 steps): 5 s on 16 vCPUs (AMD EPYC).", "r²SCAN+rVV10 single point with band energies (24 atoms, 54 k-points, bands at 48 k-points): 5 s on 16 vCPUs (AMD EPYC).", "r²SCAN+rVV10 single point with band energies (24 atoms, 54 k-points, bands at 3 k-points): 6 s on 4 vCPUs (AMD EPYC).", "Together these used 5.3 vCPU-minutes."]}}